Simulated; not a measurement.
{"formula": "ErBiW2O9", "space_group": "Pnma", "property": "the band gap in LAK, TASK, mTASK or HLE17, semilocal stand-ins for a hybrid", "method": {"name": "a meta-GGA made for gaps, starting from the crystal as relaxed in r²SCAN", "program": "VASP 6.6.1", "settings": {"functional": "LAK"}, "run_in": "LAK", "in_general": "Each meta-GGA is self-consistent on the ground state's structure and magnetic order, without spin–orbit coupling. Against measured gaps, our mean signed errors for s–p semiconductors and for insulators over 4.5 eV were: TASK +0.1 and −0.5 eV, mTASK +0.4 and +0.5, LAK −0.2 and −2.4, HLE17 −0.3 and −1.7, and r²SCAN −0.6 and −2.5. All were low for oxides with empty d shells, and TASK averaged −0.7 in oxides and fluorides. VASP gives the levels, and our own scripts find the band edges. Any check in GPAW calls Libxc through a wrapper of our own for LAK and HLE17, and makes some of its PAW files afresh.", "caveats": ["Our PAW files hold the 4f electrons of Er in the core, as those of a trivalent ion, so its 4f moments and levels are left out unless a method treats that shell by name."]}, "values": {"band_gap_in_LAK_in_eV": 3.44, "excess_of_the_least_direct_gap_over_the_band_gap_in_LAK_in_eV": 0.22}, "structure": {"cell": {"a": 31.866, "b": 5.627, "c": 3.935}, "sites": [["Er", "4c", 0.1678, 0.25, 0.2371], ["Bi", "4c", 0.0277, 0.25, 0.7872], ["W", "4c", 0.2937, 0.25, 0.2957], ["W", "4c", 0.4199, 0.25, 0.7906], ["O", "4c", 0.2387, 0.25, 0.229], ["O", "4c", 0.2975, 0.25, 0.7482], ["O", "4c", 0.426, 0.25, 0.2453], ["O", "8d", 0.0292, 0.5213, 0.2383], ["O", "8d", 0.1141, 0.5012, 0.2366], ["O", "8d", 0.1788, 0.0283, 0.7326]], "relaxed_in": "r²SCAN", "starting_structure": "a calculated one from the Materials Project"}, "notes_on_the_results": {"notes": ["Band gap in LAK, by VASP, on the structure that r²SCAN gave: 3.44 eV, indirect, from a point near k = (0, 0.4, 0.5) to Γ. The least direct gap is 3.67 eV, at a point near k = (0, 0.24, 0). Here k is in the reciprocal axes of the conventional cell.", "Band gap in r²SCAN itself, by our DFT code in the ground state: 3.27 eV, indirect, from a point near k = (0, 0.4, 0.5) to Γ."]}, "run_times": {"this_calculation": ["VASP, LAK ground state and band-edge search (52 atoms, 20 k-points): 2.4 h on 16 vCPUs (AMD EPYC)."]}}